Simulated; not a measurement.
{"formula": "RbAg2NbBr8", "space_group": "P-1", "property": "Bader charges", "method": {"name": "r²SCAN+rVV10, with Bader's analysis of the density", "program": "our DFT code", "known_error": "In our tests on over 100 crystals, our DFT code's and VASP's mean charges of an element differed by 0.01 e in the median, and by about 0.3 e at most, in perchlorates, where our DFT code's match a calculation with all the electrons."}, "notes": ["Sites are numbered by element in the order of the structure's list, and are given only where an element's atoms differ by 0.05 e or more.", "A Bader charge is not an oxidation state: in a salt it's usually smaller, and in an alloy it also counts how the atoms share the space.", "Our own script averages the atoms' charges, and gives any maximum of the density on a bond between two like atoms of a non-metal or metalloid to those atoms.", "The remaining notes are on the crystal's structure and ground state.", "r²SCAN+rVV10 puts Cu's and Ag's filled d levels too high, so such a compound's gap is typically 1 to 2 eV too narrow, and can close."], "values": {"mean_charges_e": {"Rb": 0.87, "Ag": 0.51, "Nb": 2.13, "Br": -0.5}, "charges_of_unlike_sites_e": {"Br1": -0.53, "Br2": -0.48, "Br3": -0.45, "Br4": -0.55}, "mean_basin_volumes_Å3": {"Rb": 29.7, "Ag": 22.2, "Nb": 12.3, "Br": 36.0}}, "structure": {"cell": {"a": 6.522, "b": 7.063, "c": 8.836, "alpha": 70.86, "beta": 81.33, "gamma": 82.2}, "sites": [["Rb", "1a", 0, 0, 0], ["Ag", "2i", 0.4746, 0.4988, 0.8113], ["Nb", "1g", 0, 0.5, 0.5], ["Br", "2i", 0.0451, 0.513, 0.7806], ["Br", "2i", 0.1568, 0.8292, 0.3773], ["Br", "2i", 0.3539, 0.3048, 0.4865], ["Br", "2i", 0.5018, 0.8046, 0.9228]], "relaxed_in": "r²SCAN+rVV10", "starting_structure": "a calculated one from the Alexandria database"}, "ground_state": {"method": "r²SCAN+rVV10", "program": "our DFT code", "energy_above_hull_meV_per_atom": 75, "magnetic_order": "none"}, "run_times": {"this_property": ["Our DFT code, r²SCAN+rVV10 single point with Bader charges (12 atoms, 120 k-points): 22 s on 16 vCPUs (Intel Xeon)."]}}